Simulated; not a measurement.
{"formula": "PbO", "space_group": "Pbcm", "property": "core-level shift in X-ray photoemission", "of": {"line": "O 1s", "reference": "IrO₂, in space group 136"}, "method": {"name": "r²SCAN without spin–orbit coupling, with a core electron taken out of one atom in a supercell of 32 atoms, and the valence electrons relaxed (ΔSCF). Our own script subtracts the reference crystal's result", "program": "VASP 6.6.1, with our DFT code and pydefect 0.10.1 for a charged supercell's images", "known_error": "In our tests on 16 lines of oxides with a gap, 11 shifts were 0.4 to 1.5 eV above the measured ones, by 1.1 on average, and the others, which were Ti's and those of the narrow-gap Bi₂O₂Se, were up to 0.8 below them."}, "notes": ["The hole leaves the supercell charged. The screening part includes a correction of +0.39 eV for its periodic images, with the electrons' permittivity of 5.8 to 6.7 that our DFT code gives in r²SCAN.", "Counted from the valence band's top, as the known error's measurements of such crystals are too, a shift tells as much of that top as of the atom's charge. Counted from the Fermi level, as most spectra are, the line would lie higher by up to that top's real distance from the conduction band. The top is r²SCAN's, whose error differs between kinds of state, so a small shift between two crystals with unlike tops may be the functional's.", "A positive shift is a higher binding energy than the reference's. The initial-state part is from the level's depth in the ground state, and the screening part is positive where the hole is screened less well than in the reference. Satellites, vibrations and surfaces are left out.", "The level's depth is from the crystal's own cell, and the screening part from two runs of the supercell with the same settings, with the hole and without. There the hole's atom is a species of its own, and the others may have softer PAW files.", "The reference was calculated at its measured structure.", "The remaining notes are on the crystal's structure and ground state.", "The gap in r²SCAN+rVV10 is typically 20 to 30% too narrow, by our tests.", "With spin–orbit coupling a gap in r²SCAN+rVV10 is usually too narrow, so it needn't be nearer the real one than the gap without."], "structure": {"cell": {"a": 5.93, "b": 5.508, "c": 4.706}, "sites": [["Pb", "4d", 0.2298, 0.0109, 0.25], ["O", "4d", 0.133, 0.407, 0.25]], "relaxed_in": "r²SCAN+rVV10", "starting_structure": "a measured one from the Crystallography Open Database"}, "values": {"binding_energy_from_the_valence_band_top_eV": 527.68, "binding_energy_shift_eV": -2.32, "initial_state_part_eV": -2.92, "screening_part_eV": 0.59, "counted_from": "the valence band's top", "reference_counted_from": "the Fermi level"}, "ground_state": {"method": "r²SCAN+rVV10", "program": "our DFT code", "energy_above_hull_meV_per_atom": 0, "magnetic_order": "none"}, "run_times": {"this_property": ["Our DFT code, r²SCAN DFPT permittivity and Born charges with their ground state (8 atoms, 120 k-points, 480-point k-mesh for the field's response in a reduced basis): 60 s on 16 vCPUs (AMD EPYC).", "pydefect, image-charge correction: 2 s on 4 vCPUs (Intel Xeon).", "Its runs, timed or not, include those on its reference."]}}